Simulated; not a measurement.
{"material": "amorphous Y₀.₇Ta₀.₃O₁.₅₄N₀.₁₇ on GaN", "family": "amorphous insulators on GaN and silicon carbide", "design": {"channel": "GaN", "host": "Y", "guest": "Ta", "share": 0.3, "nitrogen": 0.1}, "what": "band alignment of amorphous Y₀.₇Ta₀.₃O₁.₅₄N₀.₁₇ on GaN(0001)", "method": "The line-up is the mean of 10 stacks in r²SCAN, and the insulator's edges are the median of 6 vibrating cells in dielectric-dependent PBE0. All were quenched with the learned potential PET-MAD. The channel's edges are HSE06's, with spin–orbit coupling. The code is our DFT code, but for the channel's lattice and spin–orbit shift and the permittivity, which are VASP's. The interfaces are abrupt, with no interlayer. A stack has a gap if r²SCAN gives it over 0.3 eV at its one k-point. The others are averaged in, and the barriers are unsound if they are the majority. The optical permittivity is from r²SCAN in VASP.", "check_against_measurements": {"summary": "Barriers for holes were compared with 18 photoemission values from three groups, mostly of simple oxides on GaN. A change of insulator within one group's values was 0.63 eV off, against 1.03 eV for predicting no change, but among the metal oxides alone it was hardly better than predicting no change. Barriers for electrons failed the same check (1.6 eV off, no better than no change), and oxynitrides, the interface's own dipole and the other properties are unchecked.", "properties": {"barrier for holes": {"bar": "missed, with an error in a change of 0.63 eV, where 0.5 was allowed and predicting no change gives 1.03", "least_change_taken_as_resolved": "0.65 eV"}}, "failed": {"barrier for electrons": "an error in a change of 1.63 eV, against a bar of 0.50 and 1.60 for predicting no change"}}, "known_limit": "Against 12 measured cases on GaN and SiC, ten of this method's conduction edges were within about 0.8 eV, as often high as low. MgO's was about 3 eV too low, and that of an oxide of Al and Ti 1.5 eV too high. So a change in the barrier for electrons between insulators was no better than predicting none.", "caveats": ["By our own rule, a cell is partly crystallised if its cations' strongest Bragg peak is over half a perfect crystal's. Glassy ones have 0.15 to 0.4 of it, and some lie between.", "The hybrid's gaps of these glasses can miss those of real films by about 2 eV either way. Silica's is 9.9 eV against a measured 8.9 (Afanas'ev and Stesmans, 2000), and MgO's barriers on GaN are 2.3 eV for holes and 0.1 for electrons, against a measured 1.2 and 2.8 (Supardan and colleagues, 2019)."], "percent_of_stacks_with_a_gap": 90.0, "channel_gap_ev": 3.154, "values": {"electron_barrier_ev": 1.386, "hole_barrier_ev": 0.73, "insulator_gap_ev": 5.269, "density_g_cm3": 6.083, "optical_permittivity": 4.112}, "standard_errors_of_sampling": {"electron_barrier_ev": 0.112, "hole_barrier_ev": 0.114, "insulator_gap_ev": 0.103, "density_g_cm3": 0.061, "optical_permittivity": 0.045}, "partly_crystallised_but_counted_with_the_rest": {"stacks": "0 of 10", "cells_of_the_glass": "0 of 6"}, "definitions": "The barrier for holes is the channel's valence edge less the insulator's, and that for electrons is the insulator's conduction edge less the channel's. By our own rule, the glass's valence edge passes over one filled level for every 20 anions, which in oxides usually puts it 0.2 to 0.7 eV under the highest, and with nitrogen can put it further. Its conduction edge passes over up to as many empty levels that are spread over fewer than ten atoms.", "run_times": ["r²SCAN and HSE06 on the channel's crystal in our DFT code (4 atoms): 11 s on 16 vCPUs (Intel Xeon).", "melt, quench and vibrations of the glass with PET-MAD, 6 runs (98 atoms): 723 to 1,989 s each on 4 vCPUs (AMD EPYC, Intel Xeon).", "r²SCAN relaxation of the glass in our DFT code, 6 runs (98 atoms): 252 to 1,054 s each on 16 vCPUs (AMD EPYC, Intel Xeon).", "levels of the glass in our DFT code, once with HSE06 and twice with dielectric-dependent PBE0, 6 runs (98 atoms): 212 to 348 s each on 16 vCPUs (AMD EPYC, Intel Xeon).", "melt and quench of the insulator on the channel with PET-MAD, 10 runs (285 atoms): 1,386 to 3,590 s each on 16 vCPUs (AMD EPYC).", "r²SCAN relaxation of the stack in our DFT code, 10 runs (375 atoms): 391 to 868 s each on 16 vCPUs (AMD EPYC, Intel Xeon)."]}